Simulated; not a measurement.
{"formula": "Ca2Co5B4", "space_group": "Fmmm", "property": "a calculation that gave no result", "of": {"calculation": "the spins' linear response", "settings": {"transition": "Curie", "functional": "r2SCAN"}}, "method": {"name": "the spins' linear response, for the crystal as relaxed in r²SCAN", "program": "dft"}, "notes": ["The remaining notes are on the crystal's structure and ground state.", "r²SCAN puts the magnetic metals Cr, Fe and Co too low in energy beside many of their compounds, so one that has been made can seem unstable, most of all where that element is among its competing phases."], "caution": "The crystal's structure or ground state is in some doubt; see the notes after the results.", "structure": {"cell": {"a": 5.068, "b": 9.309, "c": 10.447}, "sites": [["Ca", "8i", 0, 0, 0.3551], ["Co", "4a", 0, 0, 0], ["Co", "8e", 0.25, 0.25, 0], ["Co", "8f", 0.25, 0.25, 0.25], ["B", "16m", 0, 0.162, 0.1287]], "relaxed_in": "r²SCAN", "starting_structure": "a calculated one from the Open Quantum Materials Database"}, "ground_state": {"method": "r²SCAN", "program": "dft", "energy_above_hull_meV_per_atom": 33, "magnetic_order": "ferromagnetic", "kind_of_order_is_decided_in_this_method": false}, "notes_on_the_results": {"notes": ["The calculation in r²SCAN gave no ordering temperature. In this calculation the moments die, so there is nothing to couple.", "The remaining notes are on the crystal's structure and ground state.", "DFT often gives a metal weak moments that the real one lacks, so this one's may not be real."]}, "run_times": {"this_calculation": ["r²SCAN single point (11 atoms, 160 k-points, spin-polarised, light settings): 18 s on 4 vCPUs (AMD EPYC)."]}}